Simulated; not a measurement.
{"material": "amorphous SiO₂/largely crystalline HfO₂ with an oxide layer of 50% Ce and 50% Yb, at 3.6×10¹⁴ cations/cm²", "family": "thinner and thicker dipole layers between amorphous silica and largely crystalline hafnia", "design": {"dopant": "Ce", "codopant": "Yb", "share": 50, "cations": 4}, "added_cations_1e14_per_cm2": {"Ce": 1.81, "Yb": 1.81}, "method": "Learned potentials made this structure. NEP89 quenched the two films, and PET-MAD relaxed them, and then, with every mass set to 25 u, melted the middle of the stack at 5000 K, held it at 3200 K for 4.5 ps, cooled it to 1400 K in 9 ps and then to 100 K, and relaxed it. r²SCAN in VASP at 420 eV (PAW, Γ point, dipole correction) then relaxed it for up to 12 steps, towards 0.12 eV/Å. Atoms tagged 0 stayed where the potentials put them, and those tagged 2 moved as one body. A threshold shift is the vacuum step of a blank, which is the same stack with a layer of HfO₂, less this stack's. The learned potential is poor for open 4f shells, so it melted Lu in place of Yb, and only the DFT relaxation tells the two apart. There Yb is trivalent, with its 4f electrons held in the core, so their levels are left out of the gap. Our DFT code has no PAW file of Eu, Gd or Yb with 4f in the core, so VASP calculated these cells. The undoped ones are our DFT code's. The blank's layer has as many cations as this one. What HSE06 adds to the blank is taken from a blank with eight. No cell was tested for whether bonds still join the silica to the hafnia.", "check_against_measurements": {"summary": "At these doses this method failed its check, on La, Al and Y. With 4 cations their shifts from the blank were 0.165 V off (root mean square), where predicting no shift gives 0.166, and with 12 they were 0.37 V off, against 0.29. From the stack with no layer, which wasn't the check's zero, they were 0.05 and 0.20 V off. At both doses the three came out in the measured order, and differences between them were 0.04 and 0.31 V off, against 0.26 and 0.47 for predicting none. The measured values were interpolated or scaled from other doses. The other elements, and the gap, thickness and energy, are unchecked.", "properties": {}}, "limits": "There is no silicon channel, gate metal or fixed charge, and the layer was put at the interface by hand. The potentials have no explicit long-range electrostatics. PET-MAD's energies favour large dipoles more than r²SCAN's do, so it probably exaggerates differences between layers. The slab's free faces can set its gap. The melt's height is fixed by an assumed volume for each oxide, which the added thickness mostly repeats.", "zero_of_the_shifts": "The blank only adds HfO₂ to HfO₂, which should shift nothing, yet its vacuum step lies 0.21 ± 0.05 V from that of the stack with no layer, for an unknown cause. So the zero of these shifts is unsure by about that much, and those from the blank were mostly more negative than the measured ones.", "cells": 122, "threshold_shift_V": {"mean": -0.228, "standard_error": 0.074}, "added_thickness_angstrom": {"mean": 1.402, "standard_error": 0.023}, "slab_gap_r2SCAN_plus_HSE06_opening_eV": {"mean": 2.79, "standard_error": 0.098}, "energy_per_cation_from_crystalline_oxide_eV": {"mean": 0.38, "standard_error": 0.073}, "single_cells_shifts_V": [-1.43, -0.48, 0.89, 0.4, -0.32, -0.42, -1.22, 0.17, -0.68, -0.91, -0.6, 0.2, 0.09, -2.42, -0.85, 0.63, -1.1, 1.75, 2.08, -0.94, 0.93, 0.09, 0.67, -0.4, -0.42, -0.23, 0.54, -0.75, 0.14, -0.45, -0.76, -0.54, -0.28, 0.96, -1.09, 0.66, 0.28, 0.25, -1.63, -0.55, -0.4, -1.09, -0.13, 0.0, -1.54, -0.59, 0.4, -0.09, -1.1, -1.21, 0.08, 0.03, -0.78, -1.05, 0.99, -1.25, 0.29, 0.68, 0.5, -0.52, -1.54, 0.3, -0.11, -0.48, -0.76, -0.18, -0.16, 0.7, 0.29, -1.64, -0.6, -0.57, -0.19, -1.45, 0.78, -1.21, 0.83, 1.19, 0.76, -0.29, 0.28, -0.24, 0.05, -0.25, -1.04, 1.8, -1.69, -1.05, 1.09, -0.07, 1.12, -1.15, -1.09, -0.23, 0.48, -1.91, 0.09, -0.1, 0.24, -0.33, -0.1, 0.08, 0.26, -0.55, -0.62, -0.46, -0.1, 0.54, 0.59, -0.53, -0.64, 0.38, -1.19, -0.05, -0.78, -0.81, -1.06, -0.2, -1.58, 0.32, 0.58, 0.95], "report": "Means over 122 cells, each ± its standard error. Learned potentials melted, quenched and relaxed them, and r²SCAN relaxed their middles further.\nLeft out: 6 because the gap was under 0.2 eV.\nThreshold shift from the blank: −0.23 ± 0.07 V. Single cells scatter by 0.82 V, with quartiles of −0.78, −0.23 and +0.29 V.\nThat is a dipole of −0.17 ± 0.05 D for each added cation, counted positive where the hafnia's side is positive.\nFrom the stack with no layer, the shift would be −0.02 ± 0.08 V. At this dose that zero came nearer the measurements, on the three elements that were compared.\nFormal ionic charges on the same atoms, with no electronic screening, would give −0.59 ± 0.34 V from the blank.\nNo measured shift was compared for Ce.\nNo measured shift was compared for Yb.\nCe: effective coordination number 4.6, with Ce–O bonds of 2.21 Å. Of its oxygens, 41% also bind Si and 65% Hf. Its depths have a standard deviation of 1.7 Å.\nYb: effective coordination number 5.0, with Yb–O bonds of 2.18 Å. Of its oxygens, 53% also bind Si and 58% Hf. Its depths have a standard deviation of 1.7 Å.\nAgainst the stack with no layer, Si–O–Si bridges change by −2.4 ± 0.2 a cell, and oxygens on just one Si by +4.9 ± 0.4. Against the blank, whose HfO₂ itself opens about two bridges, they change by −0.9 ± 0.2 and +1.8 ± 0.4.\nThickness added to the stack with no layer: +1.40 ± 0.02 Å. The melt was held 1.39 Å taller, by an assumed 38.4 Å³ for each added cation with its oxygen, so this thickness mostly repeats an input.\nGap of the whole slab: 2.79 ± 0.10 eV, against 5.13 in the blank. It is r²SCAN's mean of 1.25 eV, plus the 1.54 eV that HSE06 adds in 4 of the cells.\nIn r²SCAN the highest filled state lies 92% on O, with 34% in the two unmelted outer layers. In r²SCAN the lowest empty state lies 99% on Ce, with 0% in the two unmelted outer layers. A state's shares are of its weight inside VASP's PAW spheres, and another division would give other shares.\nEnergy to take in a cation from CeO₂ (space group 225, relaxed in r²SCAN in VASP) and Yb₂O₃ (space group 206, relaxed in r²SCAN in VASP): +0.38 ± 0.07 eV. It includes what the fast quench leaves in the glass.\nThe learned potential is poor for open 4f shells, so it melted Lu in place of Yb, and only the DFT relaxation tells the two apart. The undoped ones are our DFT code's.\nThe blank's layer has as many cations as this one. What HSE06 adds to the blank is taken from a blank with eight. No cell was tested for whether bonds still join the silica to the hafnia.\nr²SCAN's root mean square force on the melted atoms was 0.25 eV/Å before it relaxed them. The largest force left in a cell has a median of 0.18 eV/Å, and is at most 1.31.", "run_times": ["melt and quench of 2 cells with the learned potential PET-MAD, 64 runs (155 atoms): 1,972 to 4,486 s each on 4 vCPUs (AMD EPYC, Intel Xeon).", "r²SCAN relaxation in VASP, 128 runs (155 atoms): 1,279 to 12,850 s each on 16 vCPUs (AMD EPYC, Intel Xeon).", "HSE06 single point in VASP, 4 runs (155 atoms): 1,274 to 2,523 s each on 16 vCPUs (AMD EPYC, Intel Xeon)."]}